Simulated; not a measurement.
{"formula": "La8RhGa2", "space_group": "C2/m", "property": "plasma frequency and Fermi velocity", "method": {"name": "r²SCAN", "program": "The DFT code and BoltzTraP2 26.3.1", "known_error": "In our tests on 28 metals, its plasma frequencies missed the measured ones by 13% in the median and were mostly too high, most of all in the magnets Fe and FeSn, at 1.7 and 2.6 times the measured."}, "notes": ["BoltzTraP2 interpolated the bands from 10474 irreducible k-points. The sums over the Fermi surface are at 300 K, without spin–orbit coupling. The plasma frequency is Drude's, unscreened. All electrons are taken to have one mean free path λ, which isn't calculated. Correlations that make electrons heavier are left out."], "structure": {"cell": {"a": 19.347, "b": 5.17, "c": 6.885, "beta": 105.45}, "sites": [["La", "4i", 0.0897, 0, 0.4353], ["La", "4i", 0.1562, 0, 0.9586], ["La", "4i", 0.2866, 0, 0.714], ["La", "4i", 0.4804, 0, 0.2034], ["Rh", "2a", 0, 0, 0], ["Ga", "4i", 0.3193, 0, 0.2822]], "relaxed_in": "r²SCAN", "starting_structure": "a calculated one from the Alexandria database"}, "values": {"plasma_frequency_eV": 2.18, "rms_fermi_velocity_1e5_m_per_s": 2.51, "resistivity_times_mean_free_path_1e-16_ohm_m2": 27.8, "lowest_plasma_frequency_eV": 2.11, "highest_plasma_frequency_eV": 2.3, "resistivity_times_mean_free_path_along_best_axis_1e-16_ohm_m2": 25.9, "resistivity_times_mean_free_path_along_worst_axis_1e-16_ohm_m2": 30.7}, "ground_state": {"method": "r²SCAN", "program": "dft", "energy_above_hull_meV_per_atom": 39, "magnetic_order": "none"}, "notes_on_the_results": {"notes": ["The plasma frequency is 2.30 eV at 17° from c, 2.13 along b and 2.11 at 17° from the normal to the bc plane, with a root mean square of 2.18. On their own k-mesh, these sums have 0.87 states per eV and atom at the Fermi level.", "The resistivity times λ is 25.9 × 10⁻¹⁶ Ω m² at 23° from c, 27.3 along b and 30.7 at 18° from [101], with a harmonic mean of 27.8."]}, "run_times": {"this_property": ["r²SCAN single point with band energies, 19 runs (11 atoms, 144 k-points): from 20 s (bands at 70 k-points) to 85 s (bands at 1,496 k-points) on 16 vCPUs (AMD EPYC), summing to 20 min.", "BoltzTraP2, band interpolation and Boltzmann transport, 4 runs (11 atoms, 9 bands): from 3 s (70 irreducible k-points) to 7 s (1,332 irreducible k-points) on 4 vCPUs (AMD EPYC), summing to 17 s.", "BoltzTraP2, band interpolation and Boltzmann transport, 2 runs (11 atoms, 9 bands): 48 s (3,630 irreducible k-points) and 7.3 min (10,474 irreducible k-points) on 32 vCPUs (AMD EPYC).", "Together these used 9.6 vCPU-hours."]}}